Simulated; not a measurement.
{"formula": "YNiP2", "space_group": "I-4m2", "property": "Bader charges", "method": {"name": "r²SCAN, with Bader's analysis of the density", "program": "our DFT code", "known_error": "In our tests on over 100 crystals, our DFT code's and VASP's mean charges of an element differed by 0.01 e in the median, and by about 0.3 e at most, in perchlorates, where our DFT code's match a calculation with all the electrons."}, "notes": ["A Bader charge is not an oxidation state: in a salt it's usually smaller, and in an alloy it also counts how the atoms share the space.", "Our own script averages the atoms' charges, and gives any maximum of the density on a bond between two like atoms of a non-metal or metalloid to those atoms.", "Electrons between the atoms, as in an electride, count as an atom's unless the density has a maximum there."], "structure": {"cell": {"a": 3.81, "c": 9.13}, "sites": [["Y", "2a", 0, 0, 0], ["Ni", "2c", 0, 0.5, 0.25], ["P", "4e", 0, 0, 0.3745]], "relaxed_in": "r²SCAN", "starting_structure": "a calculated one from the Alexandria database"}, "values": {"mean_charges_e": {"Y": 1.77, "Ni": -0.16, "P": -0.81}, "mean_basin_volumes_Å3": {"Y": 14.1, "Ni": 12.7, "P": 19.8}}, "ground_state": {"method": "r²SCAN", "program": "our DFT code", "energy_above_hull_meV_per_atom": 34, "magnetic_order": "none"}, "run_times": {"this_property": ["Our DFT code, r²SCAN single point with Bader charges (4 atoms, 3,200 k-points): 26 s on 4 vCPUs (AMD EPYC)."]}}